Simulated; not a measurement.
{"formula": "BiNiO3", "space_group": "P2_1/m", "property": "surface energy and band edges", "of": {"face": "(0 1 0)", "terminations": ["O, with Ni at 0.52 Å beneath it as cut", "BiO, with O at 1.41 Å beneath it as cut"]}, "method": {"name": "r²SCAN+U (U = 2.4 eV on Ni) on a slab, with HSE06 for the band edges that are marked so", "program": "dft"}, "notes": ["The slab's two sides differ, so its energy and stress are their means, and any pair of numbers is in the order of the terminations.", "With a U, the d or f electrons at a face may have several states, and no other was sought.", "The slab is bare and stoichiometric. A learned potential (PET-OMat) chose its cut and starting positions, from which r²SCAN+U relaxed it, with its middle held.", "The values leave out spin–orbit coupling.", "The remaining notes are on the crystal's structure and ground state.", "In our tests on oxides of divalent Mn or Ni, the gap in r²SCAN with a U was mostly too narrow, by up to 1.8 eV.", "r²SCAN+U can choose the wrong magnetic order, or give one to a crystal that really has none."], "caution": "Some of these results are doubtful; see the notes after them.", "values": {"mean_surface_energy_J_per_m2": null, "ionisation_energy_eV": null, "electron_affinity_eV": null}, "structure": {"cell": {"a": 5.318, "b": 7.748, "c": 5.621, "beta": 90.49}, "sites": [["Bi", "2e", 0.0173, 0.25, 0.449], ["Bi", "2e", 0.4704, 0.25, 0.9333], ["Ni", "2a", 0, 0, 0], ["Ni", "2d", 0.5, 0, 0.5], ["O", "2e", 0.6121, 0.25, 0.5728], ["O", "2e", 0.8515, 0.25, 0.0304], ["O", "4f", 0.199, 0.0685, 0.7061], ["O", "4f", 0.3207, 0.0668, 0.1816]], "relaxed_in": "r²SCAN+U (U = 2.4 eV on Ni)", "starting_structure": "a calculated one from the Materials Project", "slab": {"atoms": 60, "thickness_A": 23.2, "surface_cell": {"a": 5.32, "b": 5.62, "gamma": 90.5}}}, "ground_state": {"method": "r²SCAN+U", "program": "dft", "energy_above_hull_meV_per_atom": 33, "magnetic_order": "antiferromagnetic"}, "notes_on_the_results": {"notes": ["The slab, or the cell that it's set against, may not have kept the crystal's state of spins and orbitals, since the slab has under a quarter of that cell's gap. So its figures are unreliable, and none is given as a value.", "The cut breaks 13.4 Bi–O (2.15 to 2.63 Å) and 6.7 Ni–O (2.07 to 2.10 Å) bonds per nm², besides 6.7 Bi–O (2.77 to 2.86 Å) contacts, for the two new faces together."], "on_the_method": {"known_error": "None applies, since it gives no value."}}, "run_times": {"this_property": ["The learned potential PET-OMat, first guess at the structure, which DFT may not use (20 atoms): 11 s on 4 vCPUs (AMD EPYC).", "The learned potential PET-OMat, screening and relaxations of candidate slabs, 6 runs: from 96 s (at most 96 atoms, 1 face) to 5.5 min (at most 96 atoms, 13 faces) on 16 vCPUs (AMD EPYC), summing to 20 min.", "r²SCAN+U single point, 27 runs (spin-polarised): from 14 s (20 atoms, 120 k-points) to 28 min (100 atoms, 60 k-points, cell with vacuum) on 16 vCPUs, summing to 2.2 h.", "r²SCAN+U relaxation in a fixed cell, 7 runs (spin-polarised, cell with vacuum): from 66 s (40 atoms, 20 k-points, 7 steps) to 12 min (60 atoms, 49 k-points, 7 steps) on 16 vCPUs, summing to 39 min.", "r²SCAN+U single point with band energies, 5 runs (spin-polarised): from 10 s (20 atoms, 45 k-points, bands at 1 k-point) to 12 min (60 atoms, 110 k-points, bands at 38 k-points, cell with vacuum) on 16 vCPUs, summing to 28 min.", "HSE06 single point with band energies (20 atoms, 45 k-points, bands at 7 k-points, spin-polarised): 69 s on 16 vCPUs (AMD EPYC).", "HSE06 single point, 3 runs (spin-polarised, cell with vacuum): from 8.9 min (60 atoms, 6 k-points) to 15 min (80 atoms, 6 k-points) on 16 vCPUs, summing to 34 min.", "Together these used 67 vCPU-hours.", "These runs were for 6 cuts of its faces together."]}}